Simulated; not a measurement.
{"formula": "Fe5Co2", "space_group": "C2/m", "property": "electric field gradients and quadrupole couplings", "method": {"name": "r²SCAN", "program": "dft", "known_error": "In our tests on 74 crystals, none a known magnet or with a U, 83 quadrupole couplings lay typically 10% from the measured ones, but small ones can be far off, and in four salts with nearly degenerate d orbitals Fe's Mössbauer splittings were mostly 1.6 to 3 times too large."}, "notes": ["The gradients are for atoms at rest. Vzz is the tensor's principal value of largest size. A coupling is the size of eQVzz/h, for the isotope's tabulated quadrupole moment Q (Stone, IAEA, INDC(NDS)-0833, 2021). A site's number counts its element's sites in the structure's order.", "The gradients are those of the magnetic state, whose order, uneven filling of the orbitals or slight distortion can give a site a gradient or an asymmetry that the structure's symmetry forbids. Where it makes a site's atoms differ, the largest is given. An NQR line leaves out the hyperfine field of that order, which would split it.", "The remaining notes are on the crystal's structure and ground state.", "r²SCAN puts the magnetic metals Cr, Fe and Co too low in energy beside many of their compounds, so one that has been made can seem unstable, most of all where that element is among its competing phases.", "r²SCAN can give a metal moments that are too large, or that the real one lacks, and can choose the wrong order."], "caution": "Some of these results are doubtful; see the notes after them.", "structure": {"cell": {"a": 16.36, "b": 4.006, "c": 2.465, "beta": 95.95}, "sites": [["Fe", "2a", 0, 0, 0], ["Fe", "4i", 0.1453, 0, 0.4222], ["Fe", "4i", 0.4276, 0, 0.2792], ["Co", "4i", 0.286, 0, 0.8581]], "relaxed_in": "r²SCAN", "starting_structure": "a calculated one from the Alexandria database"}, "values": {"sites": {"Fe1": {"Vzz_1e21_V_per_m2": 0.53, "asymmetry": 0.58}, "Fe2": {"Vzz_1e21_V_per_m2": -0.62, "asymmetry": 0.02}, "Fe3": {"Vzz_1e21_V_per_m2": 1.19, "asymmetry": 0.09}, "Co": {"Vzz_1e21_V_per_m2": -1.61, "asymmetry": 0.99, "isotope": "59Co", "quadrupole_coupling_size_MHz": 16.4, "highest_NQR_line_MHz": 3.14}}}, "ground_state": {"method": "r²SCAN", "program": "dft", "energy_above_hull_meV_per_atom": 58, "magnetic_order": "ferromagnetic"}, "notes_on_the_results": {"notes": ["By Löwdin's projections, Co's d orbitals hold 7.73 electrons, and dxy + dx²−y² − (dxz + dyz)/2 − dz² is −0.05, with z along the axis of Vzz. These counts move charge from anions to cations, so they compare only between sites with like neighbours, and to about 0.03 electron. A positive imbalance makes Vzz more positive, but uneven p orbitals, which aren't counted, often outweigh it.", "At Fe1, Fe2 and Fe3, a coarser mesh of k-points may change the gradient by up to a quarter, or by 0.04 × 10²¹ V/m² where it is small.", "Where the asymmetry is near 1, Vzz's sign and axis say little.", "The remaining notes are on the crystal's structure and ground state.", "The crystal lies 58 meV per atom above another structure of this formula, one from Alexandria in space group R-3m."]}, "run_times": {"this_property": ["r²SCAN single point with electric field gradients, 2 runs (7 atoms, spin-polarised): 61 s (2,400 k-points) and 98 s (4,992 k-points) on 16 vCPUs (AMD EPYC).", "r²SCAN single point (7 atoms, 1,152 k-points, spin-polarised): 77 s on 16 vCPUs (Intel Xeon).", "Together these used 63 vCPU-minutes."]}}